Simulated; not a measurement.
{"formula": "Ca2NbIr4Ge3", "space_group": "P-4m2", "property": "electric field gradients and quadrupole couplings", "method": {"name": "r²SCAN", "program": "dft", "known_error": "These runs use's own PAW data, which differ from the ground state's."}, "notes": ["The gradients are for atoms at rest. Vzz is the tensor's principal value of largest size. A coupling is the size of eQVzz/h, for the isotope's tabulated quadrupole moment Q (Stone, IAEA, INDC(NDS)-0833, 2021). A site's number counts its element's sites in the structure's order.", "Spin–orbit coupling is left out, which can move the gradients at and beside Ir. In our tests it moved some heavy elements' by next to nothing, and Bi's in Bi₂Se₃ by over half."], "caution": "Some of these results are doubtful; see the notes after them.", "values": {"sites": {"Ca": {"Vzz_1e21_V_per_m2": 0.42, "asymmetry": 0.77, "isotope": "43Ca", "quadrupole_coupling_size_MHz": 0.417, "highest_NQR_line_MHz": 0.084}, "Nb": {"Vzz_1e21_V_per_m2": -0.16, "asymmetry": 0.0, "isotope": "93Nb", "quadrupole_coupling_size_MHz": 1.24, "highest_NQR_line_MHz": 0.207}, "Ir1": {"Vzz_1e21_V_per_m2": 19.2, "asymmetry": 0.0, "Vzz_axis": "along c", "isotope": "191Ir", "quadrupole_coupling_size_MHz": 379, "highest_NQR_line_MHz": 189}, "Ir2": {"Vzz_1e21_V_per_m2": 16.0, "asymmetry": 0.0, "Vzz_axis": "along c", "isotope": "191Ir", "quadrupole_coupling_size_MHz": 315, "highest_NQR_line_MHz": 157}, "Ir3": {"Vzz_1e21_V_per_m2": 28.6, "asymmetry": 0.46, "Vzz_axis": "at right angles to c", "isotope": "191Ir", "quadrupole_coupling_size_MHz": 564, "highest_NQR_line_MHz": 292}, "Ge1": {"Vzz_1e21_V_per_m2": -0.51, "asymmetry": 0.0, "isotope": "73Ge", "quadrupole_coupling_size_MHz": 2.41, "highest_NQR_line_MHz": 0.402}, "Ge2": {"Vzz_1e21_V_per_m2": -5.32, "asymmetry": 0.05, "isotope": "73Ge", "quadrupole_coupling_size_MHz": 25.2, "highest_NQR_line_MHz": 4.2}}}, "structure": {"cell": {"a": 4.14, "c": 10.704}, "sites": [["Ca", "2g", 0, 0.5, 0.2633], ["Nb", "1a", 0, 0, 0], ["Ir", "1c", 0.5, 0.5, 0.5], ["Ir", "1d", 0, 0, 0.5], ["Ir", "2g", 0, 0.5, 0.8602], ["Ge", "1b", 0.5, 0.5, 0], ["Ge", "2g", 0, 0.5, 0.6266]], "relaxed_in": "r²SCAN", "starting_structure": "a calculated one from the Alexandria database"}, "ground_state": {"method": "r²SCAN", "program": "dft", "energy_above_hull_meV_per_atom": 42, "magnetic_order": "none"}, "notes_on_the_results": {"notes": ["By Löwdin's projections in the DFT code, Ir1's d orbitals hold 8.13 electrons, and dxy + dx²−y² − (dxz + dyz)/2 − dz² is −0.21, with z along the axis of Vzz; Ir2's d orbitals hold 8.12 electrons, and dxy + dx²−y² − (dxz + dyz)/2 − dz² is −0.20, with z along the axis of Vzz; Ir3's d orbitals hold 8.07 electrons, and dxy + dx²−y² − (dxz + dyz)/2 − dz² is +0.04, with z along the axis of Vzz. These counts move charge from anions to cations, so they compare only between sites with like neighbours, and to about 0.03 electron. A positive imbalance makes Vzz more positive, but uneven p orbitals, which aren't counted, often outweigh it.", "The gradient at Ir1, Ir2 and Ir3 is less sure than the known error says.", "At Ca, Nb, Ge1 and Ge2, a coarser mesh of k-points may change the gradient by up to a quarter, or by 0.04 × 10²¹ V/m² where it is small."]}, "run_times": {"this_property": ["r²SCAN single point with electric field gradients (10 atoms, 2,250 k-points): 3.5 min on 4 vCPUs (Intel Xeon).", "r²SCAN single point with electric field gradients on a coarser k-mesh as a check (10 atoms, 968 k-points): 45 s on 4 vCPUs (Intel Xeon).", "r²SCAN single point (10 atoms, 486 k-points): 55 s on 4 vCPUs (AMD EPYC).", "Together these used 21 vCPU-minutes."]}}